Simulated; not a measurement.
{"formula": "Sr2CrPuO6", "space_group": "P-1", "property": "relaxed structure and formation energy", "method": {"name": "r²SCAN+U (U = 1 eV on Cr and 1 eV on Pu)", "program": "dft", "known_error": "On 18 oxides and halides of Np and Pu in our tests, each left out of the fit of its elements' energies, it missed measured formation enthalpies by 0.04 eV per atom on average, but, partly against estimated enthalpies, it put some halides 0.05 to 0.27 too low."}, "notes": ["A learned potential took the relaxation's first steps, and DFT finished it. No distortion of lower symmetry was looked for, except any that an order of spins or orbitals brings, so the crystal may be unstable against one.", "The values with spin–orbit coupling rest on a further run, with no atom moved and the spins started along c. All the others leave it out.", "The hull is built from a list of measured and predicted phases of these elements, in the same method. Most of those were relaxed by a learned potential and then loosely by DFT, which in a few left the potential's cell as it was.", "The energies of the metals with a U, and of O₂, F₂ and Cl₂, each have a shift that is fitted to measured formation enthalpies.", "The density takes Pu's mass number as 244.", "A label such as O1 counts that element's sites, in the structure's order.", "The formation energy is relative to fcc Sr (ferromagnetic in r²SCAN, unlike the real metal; the moments lower that metal by about 8 meV per Sr atom), Cr's fitted energy, Pu's fitted energy and O₂'s fitted energy.", "Our list of phases has no other structure of this formula, so none was compared.", "The moments on plutonium are the spins alone, without the orbital moment, which opposes the spin and is usually as large or larger. The real moments on plutonium, and their order, may be quite different, or they may vanish.", "Plutonium has no stable isotope, so this crystal is radioactive.", "Its gap is called direct or indirect in the zone of the magnetic cell, which is twice as large as the crystal's primitive cell and folds its bands.", "The formation energy isn't corrected for spin–orbit coupling.", "In our tests on oxides, the gap in r²SCAN with a U missed measured ones by 0.5 eV on average, and was about as often too wide as too narrow.", "r²SCAN+U can choose the wrong magnetic order, or give one to a crystal that really has none."], "caution": "Some of these results are doubtful; see the notes after them.", "values": {"formation_energy_eV_per_atom": -3.017, "energy_above_hull_meV_per_atom": 28, "band_gap_eV": 1.31, "gap_is_direct": true, "least_direct_gap_eV": 1.31, "density_g_per_cm3": 7.06, "volume_Å3_per_atom": 13.35, "magnetic_order": "antiferromagnetic", "kind_of_order_is_decided_in_this_method": true, "net_moment_μB_per_formula_unit": 0.0, "band_gap_with_spin_orbit_eV": 1.42, "dimensions_of_bonding": 3, "is_polar": false, "nearest_neighbours_Å": {"Cr–O": 1.99, "Pu–O": 2.11, "Sr–O": 2.54}, "neighbours": {"Sr": "12 O at 2.54 to 3.26 Å [distorted SrO₁₂ cuboctahedron]", "Cr": "6 O (2 at 1.99 and 4 at 2.00 Å) [CrO₆ octahedron]", "Pu": "6 O (2 at 2.11, 2 at 2.12 and 2 at 2.15 Å) [PuO₆ octahedron]", "O1": "1 Cr at 2.00 Å, 1 Pu at 2.11 Å and 3 Sr (1 at 2.54, 1 at 2.72 and 1 at 3.09 Å)", "O2": "1 Cr at 2.00 Å, 1 Pu at 2.15 Å and 4 Sr at 2.67 to 3.03 Å", "O3": "1 Cr at 1.99 Å, 1 Pu at 2.12 Å and 4 Sr (2 at 2.60 to 2.61 and 2 at 3.16 to 3.21 Å)"}, "shortest_distances_of_other_pairs_Å": {"Sr–Cr": 3.47, "Sr–Pu": 3.49, "Sr–Sr": 3.94}, "lowest_mixture_of_other_formulas": [{"formula": "Sr2CrO4", "space_group": "Pna2_1", "share_of_atoms": 0.7, "formation_energy_eV_per_atom": -2.801, "structure_is_from": "the Materials Project"}, {"formula": "PuO2", "space_group": "Fm-3m", "share_of_atoms": 0.3, "formation_energy_eV_per_atom": -3.613, "structure_is_from": "the Materials Project"}], "energy_above_that_mixture_meV_per_atom": 28}, "structure": {"cell": {"a": 5.678, "b": 5.693, "c": 5.74, "alpha": 119.19, "beta": 119.58, "gamma": 90.12}, "sites": [["Sr", "2i", 0.2475, 0.7583, 0.5023], ["Cr", "1a", 0, 0, 0], ["Pu", "1e", 0.5, 0.5, 0], ["O", "2i", 0.2116, 0.3118, 0.0391], ["O", "2i", 0.2171, 0.2162, 0.4812], ["O", "2i", 0.294, 0.8094, 0.0014]], "relaxed_in": "r²SCAN+U (U = 1 eV on Cr and 1 eV on Pu)", "before_relaxation": {"source": "a calculated one from the Alexandria database", "space_group": "C2/m", "cell": {"a": 9.978, "b": 5.788, "c": 5.842, "beta": 125.31}, "sites": [["Sr", "4i", 0.2522, 0, 0.7621], ["Cr", "2a", 0, 0, 0], ["Pu", "2d", 0, 0.5, 0.5], ["O", "4i", 0.2444, 0, 0.3213], ["O", "8j", 0.0427, 0.2442, 0.7999]]}}, "notes_on_the_results": {"notes": ["The crystal's relaxation began in space group C2/m with 10 atoms in the primitive cell, and didn't keep that symmetry.", "Through its 12 O, Sr shares faces with 6 Sr, 4 Cr and 4 Pu, and corners with 12 Sr. Through its 6 O, Cr shares faces with 8 Sr, and corners with 6 Pu. Through its 6 O, Pu shares faces with 8 Sr, and corners with 6 Cr.", "Against the structure on which the magnetic orders were first compared, the lowest one's relaxation strains the crystal by up to 1.4% and shifts atoms by up to 0.18 Å.", "Occupations of the d and f shells' natural orbitals, out of 1 for each spin, with U = 1 eV on Cr and 1 eV on Pu: Cr, majority 0.97 × 2, 0.96, 0.32, 0.31 and minority 0.24 × 2, 0.10 × 2, 0.09; Pu, majority 0.99, 0.98 × 2, 0.34, 0.33, 0.27, 0.10 and minority 0.20, 0.19, 0.18, 0.09, 0.08 × 2, 0.00. These 5f orbitals are found without spin–orbit coupling, which would mix them, so the real states are combinations of them.", "The electrons with a U may settle in several states, and this is the lowest that a search found in this cell. The orbitals with a U have less symmetry than the starting structure, and the atoms were free to follow. An order of f orbitals can distort a crystal far more here than it really does."]}, "run_times": {"relaxation_and_ground_state": ["The learned potential PET-OMat, first guess at the structure, which DFT may not use (10 atoms): 11 s on 4 vCPUs (AMD EPYC).", "r²SCAN+U single point, 19 runs: from 19 s (10 atoms, 48 k-points, light settings) to 2.0 min (20 atoms, 24 k-points, spin-polarised, light settings) on 4 vCPUs (Intel Xeon), summing to 18 min.", "r²SCAN+U single point, 4 runs (spin-polarised): from 29 s (10 atoms, 384 k-points) to 3.3 min (20 atoms, 192 k-points) on 16 vCPUs (Intel Xeon), summing to 5.3 min.", "r²SCAN+U search for the lowest filling of the orbitals, 3 runs (spin-polarised, light settings): from 68 s (20 atoms, 12 k-points) to 2.7 min (10 atoms, 16 k-points) on 4 vCPUs (Intel Xeon), summing to 6.0 min.", "r²SCAN+U relaxation, 5 runs (spin-polarised): from 42 s (10 atoms, 4×4×4 k-mesh, 7 steps) to 6.1 min (20 atoms, 36 k-points, 12 steps) on 16 vCPUs (Intel Xeon), summing to 13 min.", "r²SCAN+U single point with band energies, 3 runs (20 atoms, spin-polarised): from 42 s (24 k-points, bands at 13 k-points) to 3.4 min (192 k-points, bands at 30 k-points) on 16 vCPUs (Intel Xeon), summing to 7.4 min.", "r²SCAN+U+SOC single point with band energies, 2 runs (20 atoms, 24 k-points): 4.9 min (bands at 13 k-points) and 24 min (with a search for the band edges over many further k-points) on 16 vCPUs (Intel Xeon).", "Together these used 16 vCPU-hours."]}}